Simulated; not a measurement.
{"formula": "Sr4SeS3", "space_group": "Pm-3m", "property": "refractive index and optical absorption", "method": {"name": "r²SCAN+rVV10 by independent particles, moved to HSE06's gap, without excitons, local fields, phonons or spin–orbit coupling", "program": "dft", "known_error": "In our tests on 54 crystals with direct gaps over 1.2 eV, it missed the refractive index measured below the gap by 3% on average, while Abbe numbers were about a quarter too high, and absorption near the edge was often only half the measured."}, "notes": ["The onsets share the error of HSE06's gap. In our tests on 150 semiconductors to which it gave 1 to 4 eV, HSE06 missed the measured gap by 0.3 eV on average, and was up to about 1 eV too narrow in ionic ones.", "The remaining notes are on the crystal's structure and ground state.", "The gap in r²SCAN+rVV10 is typically 20 to 30% too narrow, by our tests."], "caution": "Some of these results are doubtful; see the notes after them.", "structure": {"cell": {"a": 6.076}, "sites": [["Sr", "1a", 0, 0, 0], ["Sr", "3c", 0, 0.5, 0.5], ["Se", "1b", 0.5, 0.5, 0.5], ["S", "3d", 0.5, 0, 0]], "relaxed_in": "r²SCAN+rVV10", "starting_structure": "a calculated one from the Alexandria database"}, "values": {"refractive_index_at_long_wavelengths": 2.1, "electronic_permittivity": 4.41, "refractive_index_at_589_nm": 2.19, "abbe_number": 17, "onset_of_direct_absorption_at_1_per_μm_eV": 3.83, "onset_above_band_gap_eV": 0.49, "onset_of_direct_absorption_at_10_per_μm_eV": 3.98, "direct_absorption_at_589_nm_per_μm": 0, "efficiency_of_an_ideal_solar_cell_0.5_μm_thick_by_direct_absorption_percent": 0.4}, "ground_state": {"method": "r²SCAN+rVV10", "program": "dft", "energy_above_hull_meV_per_atom": 11, "magnetic_order": "none"}, "notes_on_the_results": {"notes": ["Every transition is moved up by 0.56 eV, which makes the least direct gap 3.33 eV, as in HSE06. That is also its band gap.", "The transition across r²SCAN+rVV10's least direct gap, at Γ, is weak: its Kane energy 2|p|²/m is 0.05 eV, as a mean over polarisations. Several states lie at each end, and the Kane energy is summed over those at one end. The first transition at that point whose mean Kane energy is 1 eV or more lies 0.51 eV higher.", "Direct absorption that is under 1 per μm, but can still matter in a thick piece, begins at the least direct gap of 3.33 eV.", "Up to 10 eV, the mean ε₂, smoothed by 0.1 eV, has peaks of 6.6 at 7.1 eV and 6.9 at 7.9 eV.", "Spin–orbit coupling, which is left out, narrows the band gap by 0.06 eV, and may move the onsets by as much.", "The remaining notes are on the crystal's structure and ground state.", "Another structure of this formula, one from the Materials Project in space group C2/m, lies 6 meV per atom below the crystal."]}, "run_times": {"this_property": ["HSE06 single point with band energies (8 atoms, 54 k-points, bands at 1 k-point): 13 s on 16 vCPUs (Intel Xeon).", "r²SCAN+rVV10 single point with independent-particle optics (8 atoms, 5×5×5 k-mesh, 98 bands, k·p interpolation between the k-points): 57 s on 4 vCPUs (Intel Xeon).", "r²SCAN+rVV10 single point with independent-particle optics (8 atoms, 5×5×5 k-mesh, 1 k-point for the optics, 38 empty bands): 16 s on 4 vCPUs (Intel Xeon).", "Together these used 8.3 vCPU-minutes."]}}